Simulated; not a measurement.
{"formula": "La5Al2Te2", "space_group": "Cmce", "property": "magnetic moments under pressure", "method": {"name": "r²SCAN+rVV10, from cells of slightly less and more volume with the shape and atoms relaxed, at 0 K", "program": "dft", "known_error": "In our tests of r²SCAN on three strongly magnetic metals, the net moment's fall with pressure was within 12% of the measured one in two of them, but three times too small in YFe₂, and in 29 crystals whose d ln m/d ln V was 1 or more, another meta-GGA found no magnetic order in half, and typically differed by a factor of two in the rest."}, "notes": ["The values leave out spin–orbit coupling.", "The remaining notes are on the crystal's structure and ground state.", "r²SCAN+rVV10 can give a metal moments that are too large, or that the real one lacks, and can choose the wrong order."], "caution": "The crystal's structure or ground state is in some doubt; see the notes after the results.", "values": {"log_moment_slope_with_log_volume": 2.03, "hydrostatic_bulk_modulus_GPa": 50.2}, "structure": {"cell": {"a": 16.28, "b": 8.432, "c": 8.386}, "sites": [["La", "4a", 0, 0, 0], ["La", "16g", 0.1322, 0.1736, 0.3291], ["Al", "8f", 0, 0.1146, 0.6142], ["Te", "8d", 0.2045, 0, 0]], "relaxed_in": "r²SCAN+rVV10", "starting_structure": "a calculated one from the Alexandria database"}, "ground_state": {"method": "r²SCAN+rVV10", "program": "dft", "energy_above_hull_meV_per_atom": 21, "magnetic_order": "ferromagnetic", "kind_of_order_is_decided_in_this_method": false}, "notes_on_the_results": {"notes": ["With 2% less and more volume (steps of 0.02 in ln V), and the shape and atoms relaxed, in the same magnetic order, the pressure changes by +1.05 and −0.95 GPa, which is a bulk modulus of 50.2 GPa. Each 1% of volume changes a by 0.34%, b by 0.32% and c by 0.34%.", "The integral of the spin density's size, which is 0.32 μB per atom, changes by −3.18% when squeezed and by +4.95% when stretched, so d ln m/d ln V is 2.03. The net moment changes by −0.074 and +0.121 μB per formula unit.", "The remaining notes are on the crystal's structure and ground state.", "The magnetic order is undecided, since the lowest states are too close to rank with confidence."]}, "run_times": {"this_property": ["r²SCAN+rVV10 relaxation in a fixed cell, 6 runs (18 atoms, 144 k-points, spin-polarised): from 87 s (3 steps) to 2.4 min (4 steps) on 16 vCPUs, summing to 11 min."]}}